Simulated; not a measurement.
{"formula": "K2DyTmSe4", "space_group": "P2/m", "property": "refractive index and optical absorption", "method": {"name": "r²SCAN+rVV10 by independent particles, moved to HSE06's gap, without excitons, local fields, phonons or spin–orbit coupling", "program": "our DFT code", "known_error": "We have no test with 4f electrons held in the core, and in our tests on 54 other crystals with direct gaps over 1.2 eV, it missed the refractive index measured below the gap by 3% on average."}, "notes": ["The 4f electrons of Dy and Tm are held in the core, so every transition from or to them is missing, and the real crystal can absorb light below these onsets.", "The onsets share the error of HSE06's gap. In our tests on six semiconductors with 4f electrons in the core, HSE06's gap was narrower than the measured one, mostly an edge of absorption, by 0.35 eV on average and by up to 0.6.", "The remaining notes are on the crystal's structure and ground state.", "Dy and Tm are calculated as trivalent, with their 4f electrons held in the core, so those moments and levels are left out. Their PAW files are pslibrary's, regenerated with an added f projector that was set by agreement with VASP.", "Tm's empty 4f level may really lie below the conduction band, and narrow the gap.", "The gap in r²SCAN+rVV10 is usually too narrow, unless a real 4f level lies inside it."], "structure": {"cell": {"a": 7.17, "b": 4.138, "c": 7.918, "beta": 107.57}, "sites": [["K", "1a", 0, 0, 0], ["K", "1e", 0.5, 0.5, 0], ["Dy", "1f", 0, 0.5, 0.5], ["Tm", "1g", 0.5, 0, 0.5], ["Se", "2m", 0.2385, 0, 0.7069], ["Se", "2n", 0.2676, 0.5, 0.2945]], "relaxed_in": "r²SCAN+rVV10", "starting_structure": "a calculated one from the Alexandria database"}, "values": {"refractive_index_at_long_wavelengths": 2.28, "electronic_permittivity": 5.2, "refractive_index_at_589_nm": 2.42, "refractive_index_at_589_nm_by_polarisation": {"perpendicular to the ab plane": 2.31, "along b": 2.47, "along a": 2.48}, "birefringence_at_long_wavelengths": 0.122, "birefringence_at_589_nm": 0.168, "abbe_number": null, "onset_of_direct_absorption_at_1_per_μm_eV": 3.55, "onset_above_band_gap_eV": 0.83, "onset_of_direct_absorption_at_10_per_μm_eV": 3.65, "direct_absorption_at_589_nm_per_μm": 0, "efficiency_of_an_ideal_solar_cell_0.5_μm_thick_by_direct_absorption_percent": 1.0}, "ground_state": {"method": "r²SCAN+rVV10", "program": "our DFT code", "energy_above_hull_meV_per_atom": 1, "magnetic_order_without_4f_moments": "none"}, "notes_on_the_results": {"notes": ["Every transition is moved up by 0.47 eV, which makes the least direct gap 2.73 eV, as in HSE06. That is also its band gap, to within 0.02 eV.", "The transition across r²SCAN+rVV10's least direct gap, at Γ, is weak: its Kane energy 2|p|²/m is 0.01 eV, as a mean over polarisations. That is summed over the 2 transitions within about 0.03 eV of the lowest. The first transition at that point whose mean Kane energy is 1 eV or more lies 0.86 eV higher.", "Direct absorption that is under 1 per μm, but can still matter in a thick piece, begins at the least direct gap of 2.73 eV.", "The polarisations' onsets lie close together: their spread, from where one reaches 1 per μm to where all do, is 0.08 eV.", "Up to 10 eV, the mean ε₂, smoothed by 0.1 eV, has peaks of 9.5 at 4.1 eV, 8.3 at 6.7 eV and 8.0 at 7.7 eV.", "The mean index rises by 0.1225 from 656 to 486 nm, for an Abbe number of 11.6, which doesn't count, since the crystal absorbs at or near those wavelengths.", "Sunlight (AM1.5G) offers 3.8 mA/cm² above the band gap of 2.72 eV, of which a film 500 nm thick on a mirror, with no reflection at its front, absorbs 0.5. With only the radiative loss of a perfect absorber with that gap, a film's efficiency would be 1.0%."]}, "run_times": {"this_property": ["Our DFT code, HSE06 single point with band energies (8 atoms, 50 k-points, bands at 4 k-points): 2.0 min on 16 vCPUs (Intel Xeon).", "Our DFT code, r²SCAN+rVV10 single point with independent-particle optics (8 atoms, 80 k-points, 103 bands, k·p interpolation between the k-points): 2.1 min on 4 vCPUs (Intel Xeon).", "Our DFT code, r²SCAN+rVV10 single point with independent-particle optics (8 atoms, 80 k-points, 1 k-point for the optics, 26 empty bands): 37 s on 4 vCPUs (Intel Xeon).", "Together these used 43 vCPU-minutes."]}}